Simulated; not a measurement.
{"step": "CN* → C* + N*", "face": "Mo(110)", "about": "Part of a network of reactions for the thermal atomic layer deposition of Mo on itself. The slab was cut from the crystal at rev-vdW-DF2's lattice (a = 3.149 Å), and is 6.7 Å thick, with its lowest 50% of atoms held. In rev-vdW-DF2's tests of this slab with Cl, CO and an adatom, a finer k-mesh than the energies' moved an energy of adsorption by up to 0.03 eV (1.5%), a wider cell (where the site was the same) by 0.02 eV (0.8%), and more held layers by 0.02 eV (0.9%), where the percentages are of those energies' mean size. ", "method": "Plane-wave PAW DFT in our DFT code. rev-vdW-DF2 made the structures and vibrations, from starts that learned potentials proposed, and r²SCAN+rVV10, optB88-vdW and RPBE are single points on those structures. optB88-vdW is close kin to rev-vdW-DF2, so their agreement shows little, and RPBE has no dispersion, so it binds large fragments too weakly. A star marks what is adsorbed. Each fragment is alone in its cell on a clean face, where a film that grows is crowded and rough. Energies are electronic, with no zero-point energy unless they say so. The slab is Mo64, with its lowest 32 atoms held, in a cell of 1.12 nm² by 22.5 Å, with a dipole correction. Its k-mesh is 2×2 shifted for structures and 3×3 for energies, which are extrapolated from a Gaussian smearing of 0.2 eV. Each energy had a search for lower electronic states. rev-vdW-DF2's also tested for a magnet, and the other methods have spin only where it found one. Wavenumbers are with the slab held still, so by the reduced mass the stretch of a bond to one of its atoms is too low, by up to about half where that atom is much the lighter. Reactants and products are each at their lowest found, and apart, from runs that aren't among those timed here. Atoms count as bonded within 1.22 times the sum of their covalent radii plus 0.1 Å, and hollows of different stacking aren't told apart.", "search": "The learned potential PET-MAD began 18 scans and 40 guesses with the bonds half made, and refined the lowest, which it also tried at 24 other places. Another learned potential climbed from 32 copies of the lowest tops. DFT tried 2 of the lowest paths, and a lower one may exist. Moves between sites and conformers are taken to be faster than the step. One calculator jumped between all these structures, which is the likely cause of any warning on its trajectory's energy.", "known_errors": ["Against 15 barriers of small molecules on Ru, Rh, Ir and NiAl, derived from measurements (three are those of functionals that match molecular beams, one of them RPBE), the mean absolute error was 0.41 eV (46% of the mean size) in rev-vdW-DF2, 0.50 (55%) in r²SCAN+rVV10, 0.35 (39%) in optB88-vdW and 0.16 (18%) in RPBE. On average rev-vdW-DF2 put the 7 from the gas 0.56 eV (77%) too low, the 5 splittings on the surface 0.29 eV (31%) too low and the 3 recombinations 0.28 eV (22%) too high. In rev-vdW-DF2, 29 differences between them of over 0.2 eV (0.87 on average) were 58% off, and 86% had the right sign. So rev-vdW-DF2 missed our pass mark (0.2 eV and 25%, with differences under 50% off and 85% right in sign). RPBE met it. Trends between faces are barely tested. No measured case had a halogen, a precursor or a large ligand, or was on Mo or a silicide.", "A random 162 steps were searched again on PET-MAD alone, about three times as hard and from another seed. In rev-vdW-DF2 its top was over 0.1 eV lower (about 14% of a typical barrier) in 24, and that much higher in 11. Only 10 of the lower ones were converged saddles that lead to the products, and those were at most 0.5 eV lower.", "As a test of the program alone, VASP made r²SCAN+rVV10 single points on the same structures for 1099 steps of smaller fragments without spin. Its barriers differed from our DFT code's by a mean 0.004 eV (0.6% of their mean size), and by at most 0.03."], "outcome": "The top is a saddle that was converged on DFT's forces, with a negative curvature along its mode. DFT relaxations from its two sides gave the structures before and after it. Those could stop at 0.05 eV/Å, so either may be a shelf and no true minimum.", "top_above_the_reactants_eV": {"rev-vdW-DF2": 1.45, "r²SCAN+rVV10": 1.51, "optB88-vdW": 1.43, "RPBE": 1.41, "range": "0.10 eV, 7% of their mean size (0.08 eV without RPBE)"}, "reaction_energy_eV": {"rev-vdW-DF2": -0.51, "r²SCAN+rVV10": -0.58, "optB88-vdW": -0.52, "RPBE": -0.43, "range": "0.15 eV, 29% of their mean size (0.07 eV without RPBE)", "signs": "agree"}, "rates": {"about": "By transition-state theory, at kT/h over the highest in free energy of the top and the two sides, with no tunnelling, diffusion or count of equivalent paths. Where two fragments meet, a constant is per site, and is to be multiplied by both coverages. The adsorbate's atoms vibrate harmonically on a rigid slab, with imaginary modes and those under 50 cm⁻¹ raised to that, which understates the entropy of what is loosely bound.", "°C": [200, 300, 400], "forward": {"rev-vdW-DF2_zero_point_change_to_the_top_eV": -0.07, "rev-vdW-DF2_prefactor_over_the_top_at_300_°C_per_s": "9.2e+12", "log10_rate_constant_per_s": {"rev-vdW-DF2": [-1.8, 0.8, 2.7], "r²SCAN+rVV10": [-2.5, 0.3, 2.2], "optB88-vdW": [-1.6, 1.0, 2.8], "RPBE": [-1.4, 1.2, 3.0], "range": [1.1, 0.9, 0.8], "range_without_RPBE": [0.9, 0.7, 0.6]}}, "backward": {"rev-vdW-DF2_zero_point_change_to_the_top_eV": -0.04, "rev-vdW-DF2_prefactor_over_the_top_at_300_°C_per_s": "7.4e+12", "log10_rate_constant_per_s": {"rev-vdW-DF2": [-7.7, -4.1, -1.5], "r²SCAN+rVV10": [-9.1, -5.2, -2.5], "optB88-vdW": [-7.6, -4.0, -1.4], "RPBE": [-6.4, -3.0, -0.6], "range": [2.7, 2.2, 1.9], "range_without_RPBE": [1.5, 1.2, 1.1]}}}, "in_rev-vdW-DF2": {"apart": {"CN*": "C to 3 Mo; N to 3 Mo", "C*": "C to 5 Mo", "N*": "N to 3 Mo"}, "along_the_path": {"before": {"eV_against_the_top_on_the_structures_mesh": -0.97, "parting_C1–N2_Å": 1.32, "bonded": "C to 3 Mo; N to 3 Mo"}, "top": {"eV_against_the_top_on_the_structures_mesh": 0.0, "parting_C1–N2_Å": 1.88, "bonded": "C to 3 Mo; N to 3 Mo"}, "after": {"eV_against_the_top_on_the_structures_mesh": -1.93, "parting_C1–N2_Å": 3.37, "bonded": "C to 5 Mo; N to 3 Mo"}}, "at_the_top": {"bonds_to_the_slab_Å": {"C1–Mo(s)": [2.0, 2.02, 2.33], "N2–Mo(s)": [1.98, 2.02, 2.18]}, "own_bonds_Å": {"C1–N2": 1.88}, "bader_charge_e": -1.81, "bader_charges_e": {"C1": -0.78, "N2": -1.03}, "work_function_eV": {"clean": 4.84, "with_it": 5.03}, "d_band_centre_of_the_bonded_atoms_when_clean_eV": -0.21, "largest_move_of_a_slab_atom_Å": 0.19, "wavenumbers_cm-1": "510i 278 391 470 528 554", "structure_Å": "C1 0.00 0.00 1.26; N2 0.33 -1.85 1.28; Mo(s) 1.71 -1.07 0.10; Mo(s) 0.72 1.47 0.09; Mo(s) -1.22 -0.97 0.01; Mo(s) -0.14 -3.46 0.14"}}, "run_times": ["a search for a fragment's poses with the learned potential PET-MAD (66 atoms): 59 s on 16 vCPUs (AMD EPYC).", "a search for a step's saddles with the learned potential PET-MAD (66 atoms): 161 s on 16 vCPUs (AMD EPYC).", "rev-vdW-DF2 search for a saddle and its ends in our DFT code, with the learned potential PET-MAD choosing the steps (66 atoms): 677 s on 16 vCPUs (AMD EPYC).", "rev-vdW-DF2 relaxation of a slab in our DFT code (64 atoms): 29 s on 16 vCPUs (AMD EPYC).", "rev-vdW-DF2 single point on a slab in our DFT code, with a search for lower electronic states, 3 runs (64 to 66 atoms): 19 to 242 s each on 16 vCPUs (AMD EPYC).", "r²SCAN+rVV10 single point on a slab in our DFT code, with a search for lower electronic states, 2 runs (64 to 66 atoms): 123 to 176 s each on 16 vCPUs (AMD EPYC, Intel Xeon).", "optB88-vdW single point on a slab in our DFT code, with a search for lower electronic states, 2 runs (64 to 66 atoms): 37 to 56 s each on 16 vCPUs (AMD EPYC).", "RPBE single point on a slab in our DFT code, with a search for lower electronic states, 2 runs (64 to 66 atoms): 32 to 34 s each on 16 vCPUs (AMD EPYC).", "searches for saddles and their ends with a learned potential, and not DFT (66 atoms): 20 s on one shared H100.", "rev-vdW-DF2 force constants of an adsorbate by finite differences in our DFT code (66 atoms): 132 s on 16 vCPUs (AMD EPYC)."]}